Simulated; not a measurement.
{"formula": "Ba3LaFe2O9", "space_group": "P-3m1", "property": "electric field gradients and quadrupole couplings", "method": {"name": "r²SCAN+U (U = 2.5 eV on Fe)", "program": "dft", "known_error": "In our tests on 74 crystals, none a known magnet or with a U, 83 quadrupole couplings lay typically 10% from the measured ones, but small ones can be far off, and in four salts with nearly degenerate d orbitals Fe's Mössbauer splittings were mostly 1.6 to 3 times too large."}, "notes": ["The gradients are for atoms at rest. Vzz is the tensor's principal value of largest size. A coupling is the size of eQVzz/h, for the isotope's tabulated quadrupole moment Q (Stone, IAEA, INDC(NDS)-0833, 2021). A site's number counts its element's sites in the structure's order.", "The gradients are those of the magnetic state, whose order, uneven filling of the orbitals or slight distortion can give a site a gradient or an asymmetry that the structure's symmetry forbids. Where it makes a site's atoms differ, the largest is given. An NQR line leaves out the hyperfine field of that order, which would split it.", "The remaining notes are on the crystal's structure and ground state.", "r²SCAN+U can choose the wrong magnetic order, or give one to a crystal that really has none."], "caution": "Some of these results are doubtful; see the notes after them.", "values": {"sites": {"Ba1": {"Vzz_1e21_V_per_m2": 4.67, "asymmetry": 0.0, "isotope": "137Ba", "quadrupole_coupling_size_MHz": 26.7, "highest_NQR_line_MHz": 13.3}, "Ba2": {"Vzz_1e21_V_per_m2": 1.57, "asymmetry": 0.0, "isotope": "137Ba", "quadrupole_coupling_size_MHz": 8.94, "highest_NQR_line_MHz": 4.47}, "La": {"Vzz_1e21_V_per_m2": -4.79, "asymmetry": 0.0, "Vzz_axis": "along c", "isotope": "139La", "quadrupole_coupling_size_MHz": 23.9, "highest_NQR_line_MHz": 5.12}, "Fe": {"Vzz_1e21_V_per_m2": 0.69, "asymmetry": 0.0}, "O1": {"Vzz_1e21_V_per_m2": 14.0, "asymmetry": 0.06, "isotope": "17O", "quadrupole_coupling_size_MHz": 8.66, "highest_NQR_line_MHz": 2.6}, "O2": {"Vzz_1e21_V_per_m2": 9.63, "asymmetry": 0.03, "isotope": "17O", "quadrupole_coupling_size_MHz": 5.96, "highest_NQR_line_MHz": 1.79}}}, "structure": {"cell": {"a": 5.804, "c": 7.287}, "sites": [["Ba", "1a", 0, 0, 0], ["Ba", "2d", "1/3", "2/3", 0.3051], ["La", "1b", 0, 0, 0.5], ["Fe", "2d", "1/3", "2/3", 0.8418], ["O", "3e", 0.5, 0, 0], ["O", "6i", 0.181, 0.819, 0.6952]], "relaxed_in": "r²SCAN+U (U = 2.5 eV on Fe)", "starting_structure": "a calculated one from the Alexandria database"}, "ground_state": {"method": "r²SCAN+U", "program": "dft", "energy_above_hull_meV_per_atom": 76, "magnetic_order": "ferromagnetic"}, "notes_on_the_results": {"notes": ["At Ba1, Ba2, Fe, O1 and O2, a coarser mesh of k-points may change the gradient by up to a quarter, or by 0.04 × 10²¹ V/m² where it is small.", "The remaining notes are on the crystal's structure and ground state.", "The Fe ions lie on a symmetry axis and, by a rough count from the net moment, may have their d level partly filled, and no run started from a Jahn–Teller distortion that alternates from ion to ion. So r²SCAN+U could have missed a gap that needs such a distortion, or an order of the orbitals or charges.", "The electrons with a U may settle in several states, and this is the lowest that a search found in this cell.", "The crystal comes out as a metal with its U, which suits insulators: a U favours moments, and an order of charges or orbitals that would open a gap can be missed."]}, "run_times": {"this_property": ["r²SCAN+U single point with electric field gradients, 2 runs (15 atoms, spin-polarised): 33 s (525 k-points) and 43 s (972 k-points) on 16 vCPUs (Intel Xeon)."]}}